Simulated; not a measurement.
{"material": "amorphous Hf₆₆Al₁₉Ti₁₅ oxide", "family": "amorphous high-κ oxides", "design": {"base": "Hf", "second": "Al", "second_percent": 19, "third": "Ti", "third_percent": 15, "fourth": null, "fourth_percent": 0, "nitrogen": 0}, "nominal_atomic_percent": {"Al": 6.54, "Hf": 22.72, "O": 65.58, "Ti": 5.16}, "method": "One cell of this glass, which learned potentials quenched from the melt and DFT then relaxed. One cell's values scatter about the glass's. Springs kept the hot anions from pairing. So fast a quench leaves more disorder than a real glass has, and the composition may really crystallise or unmix. VASP then calculated the cells in r²SCAN+rVV10 at one k-point, without spin. A cell counts as relaxed if no force is over 0.15 eV/Å. A learned potential proposes how the ions follow a strain or a field, and directions in which it slides are pinned. That can leave one cell's modulus a fifth too high. The moduli are Voigt's averages, an upper bound. Neighbours are counted within 1.32 times the cation's usual distance to its three nearest anions, and their means are over the cations. The mean bond length averages each kind of bond's median. The formation energy is from the elements' crystals and molecules, whose runs had their own cutoff and k-meshes, with no correction. The electrons' responses are plain r²SCAN's. The spectrum is of independent electrons on a finer mesh, with the empty bands raised by HSE06's shift. Tauc's line is fitted where α is 30,000 to 200,000 per cm, and no gap is given where it ends well below the cells' lowest transitions. The index is at 633 nm, from ε∞ in a finite field, with that spectrum's dispersion.", "check_against_measurements": {"summary": "Against measurements on dense films and bulk glasses of oxides and oxynitrides, this method's mean error, and its root-mean-square error in a change, were: density 1% low and 5% (45 cases); Young's modulus 18% low and 21% (29 cases); index 1% high and 3% (34 cases); dielectric constant κ 3% low and 37% (76 cases); Tauc gap 13% low and 23% (31 cases, and 1 with no value). Over amorphous materials of all sorts, they were 1% high and 2% for 50 bond lengths, and 1% high and 13% for 53 coordination numbers. No formation energy or thermal conductivity was compared.", "properties": {"density": {"bar": "met", "least_change_taken_as_resolved": "12%"}, "Young's modulus": {"bar": "missed, with an error in a change of 21% (23% among films), against a bar of 11% and 64% for predicting no change", "least_change_taken_as_resolved": "26%"}, "refractive index": {"bar": "missed, with an error in a change of 4.1% among films, against a bar of 3.5% and 19% for predicting no change", "least_change_taken_as_resolved": "7%"}, "dielectric constant κ": {"bar": "missed, with an error in a change of 37% (45% among films), against a bar of 15% and 90% for predicting no change", "least_change_taken_as_resolved": "57%"}, "Tauc gap": {"bar": "missed, with an error in a change of 23%, against a bar of 9% and 39% for predicting no change", "least_change_taken_as_resolved": "26%"}, "mean bond length": {"bar": "missed, with an error in a change of 2.7% among films, against a bar of 2% and 22% for predicting no change", "least_change_taken_as_resolved": "4%"}, "mean coordination number": {"bar": "missed, with an error in a change of 13% (15% among films), against a bar of 10% and 69% for predicting no change", "least_change_taken_as_resolved": "17%"}}}, "atoms_in_the_cell": {"Al": 6, "Hf": 22, "O": 65, "Ti": 6}, "density_g_per_cm3": 7.565, "youngs_modulus_gpa": 133.848, "mean_coordination": 5.941, "mean_bond_length_angstrom": 2.032, "formation_energy_ev_per_atom": -3.569, "bulk_modulus_gpa": 125.909, "shear_modulus_gpa": 50.592, "failures": [], "structure_from_the_learned_potential": {"cubic_cell_side_angstrom": 10.614, "positions_angstrom": {"Al": [[7.969, 8.471, 0.764], [8.463, 2.713, 7.665], [2.82, 1.335, 5.993], [6.956, 5.573, 7.575], [1.038, 10.51, 0.348], [7.004, 9.126, 3.571]], "Hf": [[4.579, 9.101, 5.546], [1.91, 4.025, 6.83], [4.131, 4.078, 9.783], [1.54, 8.066, 5.746], [5.426, 1.12, 7.709], [4.923, 3.948, 5.427], [7.362, 2.109, 4.598], [9.104, 3.956, 1.956], [4.186, 0.727, 0.174], [9.961, 5.699, 6.899], [2.866, 6.927, 8.291], [1.688, 2.804, 1.277], [7.921, 8.39, 6.382], [5.941, 8.662, 9.133], [0.254, 5.146, 10.052], [8.815, 0.469, 9.436], [4.827, 4.075, 2.281], [7.107, 6.09, 4.215], [1.325, 4.961, 3.79], [9.243, 0.413, 2.613], [1.571, 10.448, 3.514], [10.317, 0.838, 6.269]], "O": [[8.417, 2.292, 2.872], [0.244, 4.462, 5.539], [7.295, 1.616, 8.508], [1.137, 10.063, 5.747], [0.31, 3.518, 2.882], [10.501, 3.415, 0.482], [3.515, 7.745, 6.528], [5.584, 5.332, 6.556], [7.863, 0.04, 4.362], [1.53, 8.554, 7.967], [4.513, 7.303, 9.26], [2.135, 4.157, 10.412], [9.992, 6.782, 8.837], [10.532, 9.879, 9.727], [1.609, 9.052, 1.135], [4.918, 5.376, 0.659], [1.456, 6.218, 6.854], [7.135, 4.108, 4.677], [3.432, 7.104, 1.973], [2.876, 4.596, 5.123], [9.842, 1.748, 8.233], [5.391, 10.034, 3.874], [10.043, 7.81, 6.503], [8.806, 5.113, 0.124], [7.142, 7.349, 7.983], [0.703, 6.06, 1.887], [6.911, 4.149, 1.575], [8.415, 7.963, 4.159], [3.94, 2.769, 0.882], [5.152, 5.341, 3.773], [0.646, 0.853, 1.837], [8.09, 6.256, 6.051], [5.252, 2.57, 3.672], [8.764, 2.177, 6.001], [6.2, 4.763, 9.141], [6.287, 7.552, 2.693], [8.993, 0.975, 0.648], [3.202, 0.264, 2.028], [6.05, 2.225, 6.143], [4.627, 2.232, 9.194], [6.272, 8.014, 5.166], [3.958, 0.13, 6.551], [8.376, 4.452, 7.709], [1.306, 2.013, 6.588], [0.368, 4.383, 8.245], [2.908, 1.228, 4.261], [0.757, 6.928, 4.227], [1.746, 6.71, 10.033], [10.478, 9.249, 3.168], [7.743, 9.376, 9.865], [3.241, 4.918, 8.192], [6.265, 9.656, 7.164], [5.615, 0.961, 1.575], [4.813, 10.353, 9.126], [9.431, 7.686, 1.249], [7.794, 9.639, 2.053], [8.825, 5.642, 3.1], [2.771, 4.103, 2.563], [10.512, 0.963, 4.246], [2.858, 8.937, 4.35], [5.062, 9.058, 0.59], [3.67, 2.764, 6.662], [6.822, 7.175, 0.167], [2.172, 1.12, 10.416], [9.193, 9.877, 7.42]], "Ti": [[10.413, 8.517, 8.363], [9.868, 7.481, 2.987], [6.984, 5.281, 0.089], [1.868, 7.297, 1.158], [5.103, 7.444, 1.293], [4.607, 0.847, 3.038]]}}, "structure_relaxed_by_dft": {"cubic_cell_side_angstrom": 10.593, "positions_angstrom": {"Al": [[7.963, 8.448, 0.746], [8.413, 2.707, 7.636], [2.755, 1.26, 5.995], [6.956, 5.574, 7.564], [1.017, 10.518, 0.312], [6.992, 9.095, 3.557]], "Hf": [[4.588, 9.063, 5.543], [1.907, 3.986, 6.847], [4.119, 4.096, 9.791], [1.539, 8.06, 5.733], [5.335, 1.179, 7.682], [4.909, 3.923, 5.434], [7.352, 2.105, 4.577], [9.083, 3.945, 1.949], [4.176, 0.744, 0.172], [9.954, 5.688, 6.879], [2.861, 6.9, 8.266], [1.687, 2.807, 1.288], [7.912, 8.383, 6.348], [5.927, 8.659, 9.084], [0.255, 5.142, 10.047], [8.763, 0.479, 9.404], [4.818, 4.069, 2.291], [7.084, 6.076, 4.212], [1.326, 4.933, 3.802], [9.235, 0.399, 2.608], [1.585, 10.437, 3.502], [10.279, 0.838, 6.266]], "O": [[8.419, 2.273, 2.862], [0.246, 4.438, 5.541], [7.246, 1.608, 8.471], [1.199, 10.094, 5.769], [0.31, 3.509, 2.876], [10.476, 3.403, 0.484], [3.498, 7.725, 6.51], [5.589, 5.321, 6.542], [7.854, 0.02, 4.366], [1.53, 8.532, 7.956], [4.499, 7.292, 9.255], [2.129, 4.168, 10.413], [9.978, 6.773, 8.817], [10.499, 9.886, 9.673], [1.631, 9.053, 1.038], [4.904, 5.372, 0.675], [1.458, 6.206, 6.829], [7.128, 4.095, 4.644], [3.423, 7.096, 1.97], [2.874, 4.54, 5.141], [9.8, 1.753, 8.212], [5.385, 9.995, 3.86], [10.037, 7.809, 6.486], [8.788, 5.116, 0.131], [7.144, 7.342, 7.966], [0.696, 6.047, 1.881], [6.897, 4.148, 1.585], [8.409, 7.948, 4.149], [3.927, 2.77, 0.903], [5.131, 5.322, 3.792], [0.642, 0.843, 1.83], [8.087, 6.246, 6.036], [5.25, 2.562, 3.68], [8.749, 2.183, 5.976], [6.182, 4.774, 9.124], [6.282, 7.52, 2.681], [8.992, 0.955, 0.643], [3.188, 0.274, 2.027], [6.062, 2.244, 6.138], [4.622, 2.257, 9.216], [6.268, 7.97, 5.141], [3.943, 0.1, 6.533], [8.366, 4.446, 7.699], [1.283, 2.013, 6.593], [0.379, 4.387, 8.236], [2.889, 1.245, 4.261], [0.75, 6.891, 4.228], [1.747, 6.688, 10.01], [10.507, 9.201, 3.159], [7.709, 9.361, 9.839], [3.249, 4.894, 8.175], [6.223, 9.607, 7.116], [5.607, 0.971, 1.582], [4.802, 10.359, 9.098], [9.434, 7.677, 1.227], [7.782, 9.605, 2.043], [8.812, 5.634, 3.094], [2.769, 4.105, 2.575], [10.49, 0.946, 4.239], [2.845, 8.913, 4.331], [5.051, 9.059, 0.589], [3.675, 2.676, 6.692], [6.809, 7.168, 0.164], [2.166, 1.148, 10.389], [9.16, 9.87, 7.393]], "Ti": [[10.391, 8.505, 8.342], [9.856, 7.444, 2.977], [6.969, 5.276, 0.097], [1.857, 7.297, 1.151], [5.086, 7.444, 1.286], [4.597, 0.837, 3.04]]}}, "run_times": ["melt and quench on the learned potential PET-MAD-S 1.6 (with VASP's single points, to correct its pressure), 6 runs (96 to 101 atoms): 4,054 to 19,964 s each on 4 vCPUs (AMD EPYC, Intel Xeon).", "r²SCAN+rVV10 relaxation in VASP, 6 runs (96 to 101 atoms): 464 to 2,108 s each on 16 vCPUs (AMD EPYC, Intel Xeon).", "r²SCAN response to a field in VASP, 4 runs (96 to 101 atoms): 1,129 to 1,856 s each on 16 vCPUs (AMD EPYC).", "r²SCAN+rVV10 force constants in VASP, 4 runs (96 to 101 atoms): 753 to 1,226 s each on 16 vCPUs (AMD EPYC).", "r²SCAN+rVV10 elastic constants in VASP, 6 runs (96 to 101 atoms): 1,473 to 3,619 s each on 16 vCPUs (AMD EPYC).", "HSE06 levels in VASP, 4 runs (96 to 101 atoms): 159 to 281 s each on 16 vCPUs (AMD EPYC, Intel Xeon).", "r²SCAN optical spectrum in VASP, 4 runs (96 to 101 atoms): 527 to 1,198 s each on 16 vCPUs (AMD EPYC)."]}